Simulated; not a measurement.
{"material": "amorphous Si₀.₇Mg₀.₃O₁.₇ on SiGe", "family": "amorphous insulators on silicon, germanium and other cubic channels", "design": {"channel": "SiGe", "host": "Si", "guest": "Mg", "share": 0.3, "nitrogen": 0}, "what": "one periodic stack of amorphous Si₀.₇Mg₀.₃O₁.₇ and SiGe(001), with two interfaces", "formula": "Mg15Ge44O101Si79", "method": "A stack is periodic, with two abrupt interfaces on SiGe(001), and has no native oxide, interlayer, hydrogen or fixed charge. The insulator has just enough extra anions to take the electrons of the faces' cut bonds. The channel is an unstrained, ordered cell of eight atoms, and not a random alloy. The insulator was melted and quenched between the faces by the learned potential PET-MAD, with every mass set to 25 u, under restraints that keep the channel whole, its back bonds free of anions, the anions apart and the film unpolarised. Then r²SCAN relaxed it for up to about eight steps at one k-point, with the channel's inner planes held, and lined up the two sides by the potentials at their atoms. The insulator's edges are medians over 6 cells of the glass alone, which PET-MAD quenched and r²SCAN relaxed. They are from PBE0 with 1/ε∞ of exact exchange, in one snapshot of PET-MAD's zero-point and 300 K vibrations. The channel's edges are HSE06's at r²SCAN's lattice, with the valence edge raised as spin–orbit coupling raises r²SCAN's. The code is our DFT code, but for the channel's lattice and spin–orbit shift and the glass's ε∞, which are VASP's.", "check_against_measurements": {"summary": "This method failed its check, against internal photoemission from one group on 12 channels and photoemission from seven groups on silicon. Between channels, a change in the insulator's conduction edge over the channel's valence edge was 0.68 eV off (root mean square), where 0.5 was allowed and predicting no change gives 0.70. A change of insulator was 0.69 eV off for electrons, against 0.64, and 0.87 for holes, against 0.92. Without silica, both were about twice as far off as predicting no change. Against internal photoemission, the conduction edges of insulators other than silica lay 0.5 eV too low on silicon, on average, and 0.5 eV too high on germanium. Barriers for holes were 0.7 eV too high on average, and Al₂O₃'s and HfO₂'s on silicon 0.9 to 2.3 eV too high. Nine of the alloy channels weren't compared, SiGe among them. The channel's gap, which the barrier for electrons subtracts, is unchecked, as are the density, the permittivity and the bonds.", "properties": {}}, "caveats": ["The potential feels no long-range field, and it sets where the ions near the interface end up, and so the interface's dipole. Melting eight pairs again in r²SCAN moved their mean barriers by up to 0.7 eV, and the standard errors leave that out.", "A stack has a gap if r²SCAN gives it over 0.3 eV at its one k-point. The others are averaged in, and the mean is unsound if they are the majority.", "By our own rule, a cell is partly crystallised if its cations' strongest Bragg peak is over half a perfect crystal's. Glassy ones have 0.15 to 0.4 of it, and some lie between.", "The hybrid's gaps of these glasses can miss those of real films by about 2 eV either way. Silica's is 9.9 eV against a measured 8.9 (Afanas'ev and Stesmans, 2000)."], "this_stack": {"electron_barrier_ev": 2.196, "hole_barrier_ev": 5.367, "r2scan_gap_at_one_k_point_ev": 0.486}, "mean_of_all_stacks": {"electron_barrier_ev": 2.66, "hole_barrier_ev": 4.903, "percent_with_a_gap": 100.0}, "partly_crystallised": false, "strongest_bragg_peak_of_the_cations": 0.278, "mean_atom_of_the_channel_faces": {"bonds_to_insulator_anions": 2.062, "bonds_to_insulator_cations": 0.0, "bonds_along_the_face": 0.0, "share_with_under_four_bonds": 0.125}, "largest_force_left_ev_angstrom": 0.085, "quench_ps": 13.8, "structure_from_learned_potential": {"lattice_angstrom": [[11.106, 0.0, 0.0], [0.0, 11.106, 0.0], [0.0, 0.0, 32.591]], "sites_fractional": [["Si", 0.9902, 0.9831, 0.4255], ["Ge", 0.2621, 0.2686, 0.4155], ["Si", 0.9567, 0.454, 0.4432], ["Ge", 0.2695, 0.7695, 0.4171], ["Si", 0.4752, 0.9631, 0.4489], ["Ge", 0.7599, 0.2402, 0.4217], ["Si", 0.4836, 0.4603, 0.4274], ["Ge", 0.7838, 0.7757, 0.426], ["Si", 0.1081, 0.3891, 0.3837], ["Ge", 0.3909, 0.112, 0.3838], ["Si", 0.1198, 0.8775, 0.3802], ["Ge", 0.391, 0.6162, 0.3842], ["Si", 0.6243, 0.3696, 0.3826], ["Ge", 0.8853, 0.1138, 0.3797], ["Si", 0.6117, 0.8857, 0.3918], ["Ge", 0.8976, 0.6125, 0.3876], ["Si", 0.007, 0.2517, 0.3402], ["Ge", 0.2478, 0.0048, 0.3401], ["Si", 0.0018, 0.7461, 0.3406], ["Ge", 0.2467, 0.502, 0.3415], ["Si", 0.5026, 0.2473, 0.3403], ["Ge", 0.7399, 0.9956, 0.3424], ["Si", 0.5096, 0.7517, 0.3434], ["Ge", 0.7502, 0.5052, 0.3429], ["Si", 0.1223, 0.125, 0.2982], ["Ge", 0.3778, 0.375, 0.2982], ["Si", 0.1223, 0.625, 0.2982], ["Ge", 0.3778, 0.875, 0.2982], ["Si", 0.6223, 0.125, 0.2982], ["Ge", 0.8778, 0.375, 0.2982], ["Si", 0.6223, 0.625, 0.2982], ["Ge", 0.8778, 0.875, 0.2982], ["Si", 0.0027, 0.0, 0.2556], ["Ge", 0.2472, 0.25, 0.2556], ["Si", 0.0027, 0.5, 0.2556], ["Ge", 0.2472, 0.75, 0.2556], ["Si", 0.5027, 0.0, 0.2556], ["Ge", 0.7472, 0.25, 0.2556], ["Si", 0.5027, 0.5, 0.2556], ["Ge", 0.7472, 0.75, 0.2556], ["Si", 0.1223, 0.375, 0.213], ["Ge", 0.3778, 0.125, 0.213], ["Si", 0.1223, 0.875, 0.213], ["Ge", 0.3778, 0.625, 0.213], ["Si", 0.6223, 0.375, 0.213], ["Ge", 0.8778, 0.125, 0.213], ["Si", 0.6223, 0.875, 0.213], ["Ge", 0.8778, 0.625, 0.213], ["Si", 0.0027, 0.25, 0.1704], ["Ge", 0.2472, 0.0, 0.1704], ["Si", 0.0027, 0.75, 0.1704], ["Ge", 0.2472, 0.5, 0.1704], ["Si", 0.5027, 0.25, 0.1704], ["Ge", 0.7472, 0.0, 0.1704], ["Si", 0.5027, 0.75, 0.1704], ["Ge", 0.7472, 0.5, 0.1704], ["Si", 0.1223, 0.125, 0.1278], ["Ge", 0.3778, 0.375, 0.1278], ["Si", 0.1223, 0.625, 0.1278], ["Ge", 0.3778, 0.875, 0.1278], ["Si", 0.6223, 0.125, 0.1278], ["Ge", 0.8778, 0.375, 0.1278], ["Si", 0.6223, 0.625, 0.1278], ["Ge", 0.8778, 0.875, 0.1278], ["Si", 0.0024, 0.9986, 0.085], ["Ge", 0.2443, 0.258, 0.085], ["Si", 0.9991, 0.5048, 0.0838], ["Ge", 0.2524, 0.7447, 0.0842], ["Si", 0.5063, 0.9983, 0.0861], ["Ge", 0.7538, 0.2453, 0.0865], ["Si", 0.498, 0.5026, 0.0841], ["Ge", 0.7506, 0.7454, 0.0852], ["Si", 0.1212, 0.3822, 0.04], ["Ge", 0.3983, 0.1473, 0.0482], ["Si", 0.1254, 0.8745, 0.0441], ["Ge", 0.3874, 0.6354, 0.0363], ["Si", 0.6301, 0.3758, 0.0478], ["Ge", 0.8816, 0.1206, 0.0417], ["Si", 0.6239, 0.8703, 0.0434], ["Ge", 0.8919, 0.6428, 0.0393], ["Si", 0.0014, 0.2494, 0.0012], ["Ge", 0.2714, 0.0069, 0.0162], ["Si", 0.0853, 0.7684, 0.9837], ["Ge", 0.2312, 0.5298, 0.9939], ["Si", 0.5532, 0.2289, 0.0043], ["Ge", 0.7423, 0.9988, 0.9983], ["Si", 0.5341, 0.7459, 0.9932], ["Ge", 0.7287, 0.5237, 0.0058], ["O", 0.6275, 0.3097, 0.5058], ["O", 0.5059, 0.8114, 0.9515], ["O", 0.4725, 0.1342, 0.9096], ["O", 0.8227, 0.3498, 0.8891], ["O", 0.4218, 0.3172, 0.6102], ["Si", 0.2008, 0.6704, 0.9134], ["Si", 0.2768, 0.3376, 0.7247], ["O", 0.7323, 0.9796, 0.7547], ["O", 0.0628, 0.6606, 0.5956], ["Mg", 0.0184, 0.8393, 0.567], ["O", 0.0527, 0.0472, 0.4653], ["O", 0.292, 0.2453, 0.9449], ["O", 0.1716, 0.8219, 0.5251], ["Si", 0.9373, 0.6187, 0.8917], ["O", 0.322, 0.9733, 0.9697], ["O", 0.5776, 0.1657, 0.5652], ["Si", 0.1674, 0.1832, 0.9343], ["O", 0.2569, 0.1681, 0.6427], ["Si", 0.943, 0.0121, 0.6765], ["O", 0.8465, 0.5236, 0.4684], ["O", 0.4816, 0.6924, 0.619], ["O", 0.9584, 0.8044, 0.9625], ["O", 0.4779, 0.6505, 0.7699], ["O", 0.3825, 0.7091, 0.516], ["O", 0.0985, 0.627, 0.9959], ["O", 0.0904, 0.2708, 0.9037], ["O", 0.4315, 0.3778, 0.8958], ["Si", 0.8085, 0.939, 0.6055], ["Si", 0.1339, 0.1824, 0.6688], ["Si", 0.0959, 0.2566, 0.854], ["Si", 0.7141, 0.402, 0.6422], ["O", 0.6727, 0.2633, 0.6332], ["Mg", 0.6147, 0.6288, 0.6646], ["O", 0.0648, 0.1141, 0.8443], ["O", 0.0793, 0.055, 0.6837], ["Si", 0.3527, 0.3222, 0.8145], ["Mg", 0.6283, 0.2551, 0.8024], ["O", 0.8475, 0.739, 0.897], ["O", 0.5093, 0.472, 0.5513], ["O", 0.5961, 0.7848, 0.5505], ["O", 0.4664, 0.2414, 0.8261], ["O", 0.7763, 0.3672, 0.8072], ["O", 0.9971, 0.7009, 0.6696], ["O", 0.6742, 0.4306, 0.69], ["O", 0.5485, 0.5063, 0.4702], ["Mg", 0.5109, 0.4259, 0.7112], ["O", 0.1811, 0.781, 0.9451], ["O", 0.7104, 0.0755, 0.5041], ["O", 0.0963, 0.1588, 0.9773], ["Si", 0.0941, 0.6246, 0.644], ["O", 0.2164, 0.2255, 0.469], ["O", 0.392, 0.2996, 0.6912], ["O", 0.3485, 0.8908, 0.4419], ["Si", 0.9701, 0.3856, 0.6657], ["O", 0.5229, 0.8936, 0.7762], ["O", 0.8524, 0.1125, 0.6983], ["O", 0.1456, 0.9465, 0.5871], ["Si", 0.3755, 0.6084, 0.635], ["O", 0.0749, 0.4847, 0.6544], ["Si", 0.3059, 0.8376, 0.8528], ["O", 0.5011, 0.305, 0.9667], ["O", 0.4413, 0.5598, 0.6779], ["O", 0.7125, 0.8363, 0.8215], ["Si", 0.8847, 0.8649, 0.9249], ["Mg", 0.3908, 0.2275, 0.4934], ["O", 0.2361, 0.0533, 0.5188], ["O", 0.0347, 0.4339, 0.562], ["Mg", 0.773, 0.3917, 0.7407], ["O", 0.0636, 0.2144, 0.5281], ["Si", 0.8641, 0.4006, 0.844], ["Si", 0.7556, 0.1031, 0.7333], ["O", 0.8103, 0.8079, 0.6289], ["O", 0.6348, 0.1175, 0.9873], ["Si", 0.6025, 0.4513, 0.5123], ["Si", 0.6915, 0.1905, 0.5319], ["Mg", 0.42, 0.5366, 0.8785], ["O", 0.7062, 0.5479, 0.5292], ["O", 0.0768, 0.6539, 0.8864], ["O", 0.8874, 0.8924, 0.443], ["O", 0.1761, 0.0552, 0.9108], ["O", 0.0703, 0.4531, 0.4717], ["Si", 0.0914, 0.9996, 0.8752], ["Si", 0.8621, 0.7627, 0.6742], ["Si", 0.5095, 0.5356, 0.7988], ["Si", 0.8511, 0.402, 0.935], ["O", 0.6891, 0.0188, 0.6151], ["O", 0.8687, 0.5546, 0.8517], ["Mg", 0.308, 0.6355, 0.7136], ["Si", 0.1309, 0.1308, 0.4958], ["O", 0.7631, 0.7417, 0.4835], ["Si", 0.0468, 0.573, 0.5545], ["Mg", 0.7155, 0.9026, 0.5155], ["O", 0.5714, 0.4353, 0.7694], ["Mg", 0.5955, 0.6267, 0.5769], ["O", 0.5329, 0.8876, 0.4884], ["O", 0.3844, 0.4696, 0.8181], ["O", 0.4933, 0.1221, 0.6428], ["O", 0.23, 0.2919, 0.8393], ["O", 0.9242, 0.3799, 0.7114], ["Si", 0.2372, 0.9391, 0.5503], ["Si", 0.428, 0.2658, 0.9253], ["Si", 0.2383, 0.7015, 0.5064], ["O", 0.1686, 0.8911, 0.8551], ["Si", 0.6118, 0.1439, 0.6129], ["O", 0.9201, 0.3111, 0.9655], ["Si", 0.3904, 0.2245, 0.6465], ["O", 0.2063, 0.6878, 0.459], ["O", 0.8914, 0.326, 0.435], ["O", 0.9323, 0.6461, 0.5332], ["O", 0.3075, 0.706, 0.8802], ["Si", 0.3896, 0.4086, 0.573], ["O", 0.6287, 0.0686, 0.8193], ["O", 0.7772, 0.9408, 0.9461], ["O", 0.3261, 0.2845, 0.7673], ["O", 0.2521, 0.5506, 0.9363], ["O", 0.0307, 0.2597, 0.6442], ["O", 0.8593, 0.4049, 0.6334], ["O", 0.1637, 0.2598, 0.7096], ["O", 0.2389, 0.656, 0.6538], ["O", 0.9343, 0.5227, 0.9284], ["Si", 0.8152, 0.6176, 0.5034], ["Mg", 0.4419, 0.9611, 0.9292], ["Si", 0.4219, 0.7912, 0.7683], ["O", 0.1752, 0.5896, 0.5304], ["O", 0.7573, 0.6855, 0.6933], ["O", 0.6569, 0.5157, 0.6186], ["O", 0.7312, 0.4451, 0.9573], ["O", 1.0, 0.3517, 0.8353], ["O", 0.352, 0.795, 0.7264], ["Mg", 0.4836, 0.085, 0.8528], ["O", 0.6243, 0.633, 0.9872], ["O", 0.2646, 0.4773, 0.7281], ["Mg", 0.9582, 0.2776, 0.573], ["O", 0.5714, 0.5829, 0.8416], ["O", 0.4626, 0.0992, 0.463], ["Mg", 0.1495, 0.3729, 0.5154], ["O", 0.3285, 0.7944, 0.8069], ["O", 0.3805, 0.9092, 0.555], ["Si", 0.472, 0.8222, 0.5291], ["O", 0.8013, 0.2409, 0.5575], ["O", 0.6926, 0.2227, 0.7459], ["O", 0.319, 0.3434, 0.5364], ["O", 0.3837, 0.3596, 0.4432], ["Mg", 0.7166, 0.6878, 0.8477], ["O", 0.8494, 0.9072, 0.5595], ["O", 0.4045, 0.93, 0.8697], ["O", 0.3279, 0.518, 0.5989], ["O", 0.904, 0.8876, 0.6975], ["O", 0.9174, 0.0144, 0.6279], ["Si", 0.6492, 0.9404, 0.7966], ["O", 0.9666, 0.9464, 0.8945]]}, "structure_after_r2scan": {"lattice_angstrom": [[11.106, 0.0, 0.0], [0.0, 11.106, 0.0], [0.0, 0.0, 32.591]], "sites_fractional": [["Si", 0.9836, 0.9857, 0.4222], ["Ge", 0.2643, 0.2676, 0.4152], ["Si", 0.9518, 0.478, 0.4401], ["Ge", 0.2644, 0.7727, 0.4164], ["Si", 0.4652, 0.9691, 0.4487], ["Ge", 0.7728, 0.2559, 0.4328], ["Si", 0.4841, 0.4621, 0.4249], ["Ge", 0.7794, 0.7807, 0.4255], ["Si", 0.1154, 0.3756, 0.3786], ["Ge", 0.3873, 0.1159, 0.3816], ["Si", 0.118, 0.8794, 0.3793], ["Ge", 0.3884, 0.6201, 0.3846], ["Si", 0.6307, 0.3628, 0.3849], ["Ge", 0.8718, 0.1234, 0.3823], ["Si", 0.6062, 0.8887, 0.3918], ["Ge", 0.892, 0.6203, 0.3861], ["Si", 0.9986, 0.2437, 0.3396], ["Ge", 0.2473, 0.0043, 0.3392], ["Si", 0.0023, 0.7478, 0.3399], ["Ge", 0.2485, 0.5035, 0.341], ["Si", 0.5046, 0.2512, 0.3404], ["Ge", 0.74, 0.9965, 0.3426], ["Si", 0.5081, 0.7523, 0.3429], ["Ge", 0.747, 0.5017, 0.3431], ["Si", 0.1223, 0.125, 0.2982], ["Ge", 0.3778, 0.375, 0.2982], ["Si", 0.1223, 0.625, 0.2982], ["Ge", 0.3778, 0.875, 0.2982], ["Si", 0.6223, 0.125, 0.2982], ["Ge", 0.8778, 0.375, 0.2982], ["Si", 0.6223, 0.625, 0.2982], ["Ge", 0.8778, 0.875, 0.2982], ["Si", 0.0027, 0.0, 0.2556], ["Ge", 0.2472, 0.25, 0.2556], ["Si", 0.0027, 0.5, 0.2556], ["Ge", 0.2472, 0.75, 0.2556], ["Si", 0.5027, 0.0, 0.2556], ["Ge", 0.7472, 0.25, 0.2556], ["Si", 0.5027, 0.5, 0.2556], ["Ge", 0.7472, 0.75, 0.2556], ["Si", 0.1223, 0.375, 0.213], ["Ge", 0.3778, 0.125, 0.213], ["Si", 0.1223, 0.875, 0.213], ["Ge", 0.3778, 0.625, 0.213], ["Si", 0.6223, 0.375, 0.213], ["Ge", 0.8778, 0.125, 0.213], ["Si", 0.6223, 0.875, 0.213], ["Ge", 0.8778, 0.625, 0.213], ["Si", 0.0027, 0.25, 0.1704], ["Ge", 0.2472, 0.0, 0.1704], ["Si", 0.0027, 0.75, 0.1704], ["Ge", 0.2472, 0.5, 0.1704], ["Si", 0.5027, 0.25, 0.1704], ["Ge", 0.7472, 0.0, 0.1704], ["Si", 0.5027, 0.75, 0.1704], ["Ge", 0.7472, 0.5, 0.1704], ["Si", 0.1223, 0.125, 0.1278], ["Ge", 0.3778, 0.375, 0.1278], ["Si", 0.1223, 0.625, 0.1278], ["Ge", 0.3778, 0.875, 0.1278], ["Si", 0.6223, 0.125, 0.1278], ["Ge", 0.8778, 0.375, 0.1278], ["Si", 0.6223, 0.625, 0.1278], ["Ge", 0.8778, 0.875, 0.1278], ["Si", 0.0006, 0.9981, 0.0854], ["Ge", 0.2446, 0.2572, 0.0853], ["Si", 0.9968, 0.5072, 0.0836], ["Ge", 0.2516, 0.7447, 0.0843], ["Si", 0.503, 0.0016, 0.0864], ["Ge", 0.751, 0.2471, 0.0866], ["Si", 0.4966, 0.5024, 0.0844], ["Ge", 0.7476, 0.7473, 0.0854], ["Si", 0.1181, 0.3795, 0.0408], ["Ge", 0.3954, 0.1469, 0.047], ["Si", 0.121, 0.871, 0.0443], ["Ge", 0.3849, 0.6332, 0.036], ["Si", 0.6286, 0.3782, 0.0472], ["Ge", 0.8772, 0.1193, 0.0423], ["Si", 0.6192, 0.8727, 0.044], ["Ge", 0.8934, 0.6505, 0.0393], ["Si", 0.9967, 0.2481, 0.0027], ["Ge", 0.2673, 0.0039, 0.0171], ["Si", 0.0785, 0.7628, 0.9853], ["Ge", 0.2284, 0.5252, 0.9944], ["Si", 0.5481, 0.2327, 0.0043], ["Ge", 0.7349, 0.0022, 0.9993], ["Si", 0.5298, 0.7468, 0.9945], ["Ge", 0.7284, 0.5298, 0.007], ["O", 0.5827, 0.31, 0.5068], ["O", 0.4967, 0.8096, 0.9524], ["O", 0.4657, 0.1288, 0.9106], ["O", 0.8165, 0.3459, 0.8916], ["O", 0.4005, 0.3245, 0.6107], ["Si", 0.1949, 0.6697, 0.9148], ["Si", 0.2654, 0.3331, 0.7277], ["O", 0.7266, 0.9751, 0.7582], ["O", 0.0472, 0.6583, 0.5957], ["Mg", 0.003, 0.8439, 0.5672], ["O", 0.0531, 0.0505, 0.4607], ["O", 0.283, 0.241, 0.9443], ["O", 0.156, 0.8255, 0.5257], ["Si", 0.9306, 0.6165, 0.8938], ["O", 0.3079, 0.9781, 0.9687], ["O", 0.558, 0.1699, 0.5668], ["Si", 0.158, 0.1787, 0.9349], ["O", 0.2355, 0.1767, 0.6439], ["Si", 0.9284, 0.0111, 0.6779], ["O", 0.8373, 0.5172, 0.4702], ["O", 0.4604, 0.6979, 0.6193], ["O", 0.9565, 0.8063, 0.962], ["O", 0.4724, 0.647, 0.7732], ["O", 0.3672, 0.713, 0.5157], ["O", 0.0948, 0.6179, 0.9927], ["O", 0.0792, 0.267, 0.9049], ["O", 0.4219, 0.3678, 0.894], ["Si", 0.7896, 0.9408, 0.6071], ["Si", 0.1153, 0.1863, 0.672], ["Si", 0.0845, 0.2538, 0.8553], ["Si", 0.6936, 0.4073, 0.6444], ["O", 0.6571, 0.2679, 0.6336], ["Mg", 0.5926, 0.6335, 0.6665], ["O", 0.0518, 0.1124, 0.8444], ["O", 0.0643, 0.0552, 0.6852], ["Si", 0.3435, 0.3178, 0.817], ["Mg", 0.6213, 0.248, 0.8066], ["O", 0.8389, 0.7353, 0.8992], ["O", 0.4903, 0.4825, 0.5522], ["O", 0.5799, 0.7869, 0.5509], ["O", 0.4569, 0.2343, 0.8268], ["O", 0.7634, 0.3654, 0.8108], ["O", 0.9739, 0.7007, 0.6684], ["O", 0.6492, 0.4314, 0.6919], ["O", 0.537, 0.5126, 0.4696], ["Mg", 0.4864, 0.4332, 0.7144], ["O", 0.1777, 0.7784, 0.9469], ["O", 0.6904, 0.0739, 0.5081], ["O", 0.0886, 0.1565, 0.9781], ["Si", 0.0737, 0.6243, 0.6443], ["O", 0.2166, 0.2295, 0.4685], ["O", 0.3758, 0.2998, 0.6924], ["O", 0.3383, 0.897, 0.4414], ["Si", 0.9484, 0.3893, 0.669], ["O", 0.5164, 0.8886, 0.777], ["O", 0.8377, 0.1097, 0.7004], ["O", 0.1314, 0.9472, 0.5882], ["Si", 0.3548, 0.6137, 0.6355], ["O", 0.0567, 0.4859, 0.6569], ["Si", 0.294, 0.8358, 0.8529], ["O", 0.4929, 0.3052, 0.9662], ["O", 0.4202, 0.563, 0.6778], ["O", 0.7017, 0.8281, 0.8241], ["Si", 0.8767, 0.8638, 0.926], ["Mg", 0.3962, 0.2432, 0.4926], ["O", 0.2175, 0.0564, 0.52], ["O", 0.0212, 0.435, 0.5586], ["Mg", 0.7483, 0.3933, 0.7439], ["O", 0.0471, 0.2222, 0.5206], ["Si", 0.8547, 0.3984, 0.8466], ["Si", 0.7462, 0.0995, 0.7369], ["O", 0.7832, 0.8111, 0.6311], ["O", 0.6321, 0.1232, 0.9868], ["Si", 0.5808, 0.456, 0.5127], ["Si", 0.6644, 0.1955, 0.5312], ["Mg", 0.4047, 0.5318, 0.8834], ["O", 0.6905, 0.547, 0.529], ["O", 0.0697, 0.6524, 0.8881], ["O", 0.8858, 0.8928, 0.4426], ["O", 0.1631, 0.052, 0.9107], ["O", 0.0703, 0.4692, 0.4662], ["Si", 0.0788, 0.9971, 0.8749], ["Si", 0.8406, 0.7636, 0.6753], ["Si", 0.5001, 0.5315, 0.8024], ["Si", 0.8446, 0.4007, 0.9372], ["O", 0.6731, 0.0251, 0.616], ["O", 0.861, 0.5519, 0.8538], ["Mg", 0.2867, 0.6346, 0.7143], ["Si", 0.1249, 0.1343, 0.4925], ["O", 0.7534, 0.7409, 0.4827], ["Si", 0.0325, 0.5752, 0.5537], ["Mg", 0.6989, 0.9017, 0.5165], ["O", 0.5616, 0.4336, 0.7716], ["Mg", 0.5783, 0.6311, 0.5783], ["O", 0.5207, 0.888, 0.4881], ["O", 0.3736, 0.4653, 0.8199], ["O", 0.4736, 0.1283, 0.6429], ["O", 0.2191, 0.2879, 0.8409], ["O", 0.9021, 0.3876, 0.7147], ["Si", 0.2221, 0.9423, 0.5509], ["Si", 0.4196, 0.2603, 0.9256], ["Si", 0.2233, 0.7073, 0.5058], ["O", 0.1573, 0.8907, 0.8541], ["Si", 0.5935, 0.1492, 0.6141], ["O", 0.9126, 0.3098, 0.9677], ["Si", 0.3705, 0.2303, 0.647], ["O", 0.1933, 0.6972, 0.4584], ["O", 0.9084, 0.3532, 0.4199], ["O", 0.9159, 0.6471, 0.5336], ["O", 0.2966, 0.7061, 0.8799], ["Si", 0.3702, 0.4163, 0.5732], ["O", 0.6201, 0.0612, 0.822], ["O", 0.7705, 0.9409, 0.9472], ["O", 0.3153, 0.2784, 0.7697], ["O", 0.2563, 0.5497, 0.935], ["O", 0.0084, 0.2625, 0.6501], ["O", 0.8387, 0.4147, 0.637], ["O", 0.1488, 0.2599, 0.7132], ["O", 0.2174, 0.6586, 0.6549], ["O", 0.9306, 0.5186, 0.9297], ["Si", 0.8004, 0.6156, 0.5032], ["Mg", 0.4311, 0.9575, 0.9305], ["Si", 0.4154, 0.7855, 0.7696], ["O", 0.1597, 0.5949, 0.5295], ["O", 0.7368, 0.6873, 0.6954], ["O", 0.6372, 0.5213, 0.6206], ["O", 0.7252, 0.449, 0.9582], ["O", 0.9896, 0.3493, 0.8361], ["O", 0.348, 0.7873, 0.7272], ["Mg", 0.4727, 0.0797, 0.8542], ["O", 0.6265, 0.64, 0.9869], ["O", 0.2643, 0.474, 0.7315], ["Mg", 0.9353, 0.2841, 0.5606], ["O", 0.5602, 0.5777, 0.8453], ["O", 0.4538, 0.102, 0.4658], ["Mg", 0.1404, 0.3799, 0.5104], ["O", 0.3182, 0.7943, 0.8068], ["O", 0.3657, 0.9129, 0.5545], ["Si", 0.4569, 0.8257, 0.5286], ["O", 0.7724, 0.2648, 0.5525], ["O", 0.6841, 0.2185, 0.75], ["O", 0.3044, 0.3521, 0.5356], ["O", 0.3798, 0.3645, 0.4411], ["Mg", 0.7051, 0.6823, 0.8525], ["O", 0.8324, 0.9068, 0.5614], ["O", 0.393, 0.9269, 0.8703], ["O", 0.306, 0.5247, 0.5991], ["O", 0.8894, 0.886, 0.6985], ["O", 0.9015, 0.0121, 0.6294], ["Si", 0.641, 0.9334, 0.7992], ["O", 0.9538, 0.943, 0.8933]]}, "definitions": "The barrier for holes is the channel's valence edge less the insulator's, and that for electrons is the insulator's conduction edge less the channel's. By our own rule, the glass's valence edge passes over one filled level for every 20 anions, which in oxides usually puts it 0.2 to 0.7 eV under the highest, and with nitrogen can put it further. Its conduction edge passes over up to as many empty levels that are spread over fewer than ten atoms.", "run_times": ["r²SCAN and HSE06 on the channel's crystal in our DFT code (8 atoms): 40 s on 16 vCPUs (AMD EPYC).", "melt, quench and vibrations of the glass with PET-MAD, 6 runs (119 atoms): 2,478 to 2,575 s each on 4 vCPUs (AMD EPYC).", "r²SCAN relaxation of the glass in our DFT code, 6 runs (119 atoms): 84 to 289 s each on 16 vCPUs (AMD EPYC).", "levels of the glass in our DFT code, once with HSE06 and twice with dielectric-dependent PBE0, 6 runs (119 atoms): 257 to 471 s each on 16 vCPUs (AMD EPYC, Intel Xeon).", "melt and quench of the insulator on the channel with PET-MAD, 10 runs (239 atoms): 712 to 1,628 s each on 16 vCPUs (AMD EPYC, Intel Xeon).", "r²SCAN relaxation of the stack in our DFT code, 10 runs (239 atoms): 138 to 617 s each on 16 vCPUs (AMD EPYC, Intel Xeon)."]}